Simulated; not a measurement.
{"material": "amorphous Ga₀.₈Nd₀.₂O₁.₅ on monolayer WSe₂", "family": "amorphous insulators on monolayer channels", "design": {"channel": "WSe2", "host": "Ga", "guest": "Nd", "share": 0.2, "nitrogen": 0}, "what": "one cell of amorphous Ga₀.₈Nd₀.₂O₁.₅", "formula": "Ga37Nd9O69", "method": "Quenched from the melt with the learned potential PET-MAD, which also gave the vibrations, and relaxed with its cell in r²SCAN (our DFT code). The gap with vibrations is from one snapshot, so its difference from the gap at rest is noisy. A gap is at Γ. It passes over one filled level for every 20 anions, and up to as many empty ones that are spread over fewer than ten atoms. The optical permittivity is from r²SCAN in VASP.", "check_against_measurements": {"summary": "This method failed its check, against 20 barriers for holes by photoemission on MoS₂ and WS₂ of one or more layers. A change of insulator was 1.31 eV off (root mean square), where 0.5 was allowed and predicting no change gives 1.28. The values were 1.0 eV off, and the worst, one each of TiO₂ and ZnO, 2.5 eV. Three changes of channel on silica were 0.95 eV off, against 0.57. Six conduction edges by internal photoemission were from 0.4 eV too low to 1.4 eV too high. These figures are from before hydrogen was tethered to the anions in the melt. The channel's gap, which the barrier for electrons subtracts, is unchecked, as are the density, the permittivity and the bonds.", "properties": {}}, "known_limit": "Where our DFT code holds a lanthanide's 4f shell in the core, it uses pslibrary's PAW files with an added f projector. That projector was set by agreement with VASP, so a repeat in VASP isn't wholly independent.", "caveats": ["The learned potential treated Nd as La. DFT has Nd with its 4f shell in the core, so the edges leave out any 4f levels.", "By our own rule, a cell is partly crystallised if its cations' strongest Bragg peak is over half a perfect crystal's. Glassy ones have 0.15 to 0.4 of it, and some lie between.", "The hybrid's gaps of these glasses can miss those of real films by about 2 eV either way. Silica's is 9.9 eV against a measured 8.9 (Afanas'ev and Stesmans, 2000)."], "quench_ps": 14.1, "partly_crystallised": false, "density_g_cm3": 5.246, "optical_permittivity_zz": 3.368, "gap_ev": {"r2scan": 2.955, "hse06": 4.036, "dielectric_dependent_pbe0": 5.229, "dielectric_dependent_pbe0_with_vibrations": 5.058}, "cations": {"Ga": {"anions_around": 4.432, "median_bond_angstrom": 1.883}, "Nd": {"anions_around": 7.0, "median_bond_angstrom": 2.489}}, "largest_force_left_ev_angstrom": 0.028, "structure_from_learned_potential": {"lattice_angstrom": [[11.735, 0.0, 0.0], [0.0, 11.735, 0.0], [0.0, 0.0, 11.735]], "sites_fractional": [["O", 0.2924, 0.9292, 0.9487], ["Ga", 0.7169, 0.3484, 0.651], ["O", 0.1398, 0.5079, 0.5837], ["O", 0.3973, 0.2868, 0.1747], ["Ga", 0.7011, 0.5857, 0.7382], ["O", 0.648, 0.499, 0.619], ["Nd", 0.9371, 0.5926, 0.9065], ["Nd", 0.1737, 0.7991, 0.7971], ["Ga", 0.6449, 0.4803, 0.9788], ["O", 0.5579, 0.6071, 0.3766], ["O", 0.8004, 0.1435, 0.5056], ["Ga", 0.4431, 0.8828, 0.6513], ["O", 0.5924, 0.5717, 0.8571], ["Ga", 0.0028, 0.9833, 0.3212], ["O", 0.6192, 0.7324, 0.7226], ["Nd", 0.7443, 0.4888, 0.4299], ["Ga", 0.2954, 0.397, 0.1275], ["Ga", 0.1575, 0.4826, 0.7385], ["O", 0.2319, 0.3051, 0.0016], ["Ga", 0.6276, 0.9506, 0.8511], ["O", 0.8571, 0.3496, 0.5569], ["O", 0.4384, 0.8003, 0.1581], ["O", 0.1718, 0.7619, 0.5557], ["O", 0.9964, 0.8337, 0.7186], ["O", 0.7444, 0.7004, 0.4714], ["Ga", 0.2547, 0.8636, 0.4662], ["O", 0.8471, 0.1947, 0.8456], ["O", 0.293, 0.4084, 0.7486], ["Ga", 0.5058, 0.9127, 0.2414], ["O", 0.7966, 0.1543, 0.0787], ["O", 0.545, 0.0416, 0.1576], ["Ga", 0.1088, 0.24, 0.2932], ["O", 0.622, 0.035, 0.4639], ["O", 0.7739, 0.2865, 0.3312], ["O", 0.0889, 0.1101, 0.9528], ["O", 0.6427, 0.8488, 0.2712], ["O", 0.0236, 0.3928, 0.7195], ["Ga", 0.2221, 0.6161, 0.5093], ["Ga", 0.2642, 0.6722, 0.2538], ["O", 0.984, 0.3639, 0.9567], ["O", 0.1598, 0.9452, 0.3701], ["Ga", 0.8442, 0.8172, 0.7621], ["Ga", 0.898, 0.2409, 0.4296], ["O", 0.3313, 0.7477, 0.3793], ["Ga", 0.9144, 0.3317, 0.8173], ["Ga", 0.6654, 0.7143, 0.3344], ["Nd", 0.8397, 0.3393, 0.1282], ["O", 0.6153, 0.0877, 0.9384], ["O", 0.6302, 0.3223, 0.5152], ["O", 0.7656, 0.9237, 0.0713], ["O", 0.1816, 0.3783, 0.2388], ["Ga", 0.5, 0.7183, 0.8394], ["O", 0.5766, 0.5742, 0.0878], ["O", 0.369, 0.5939, 0.5582], ["Ga", 0.3825, 0.275, 0.3298], ["Ga", 0.0838, 0.2539, 0.0152], ["O", 0.4356, 0.1762, 0.5876], ["O", 0.8299, 0.7535, 0.908], ["O", 0.0276, 0.9613, 0.1677], ["O", 0.4012, 0.9772, 0.3432], ["Ga", 0.3382, 0.8145, 0.0435], ["Ga", 0.1619, 0.9915, 0.0265], ["O", 0.2627, 0.0469, 0.1364], ["Ga", 0.4617, 0.0665, 0.4707], ["Ga", 0.4955, 0.1528, 0.7273], ["O", 0.7867, 0.4227, 0.7815], ["O", 0.7794, 0.8794, 0.6045], ["O", 0.0235, 0.2405, 0.158], ["O", 0.072, 0.868, 0.9756], ["Nd", 0.4442, 0.397, 0.5849], ["O", 0.7767, 0.9545, 0.8134], ["Nd", 0.9498, 0.7522, 0.5192], ["O", 0.8926, 0.9251, 0.4132], ["Ga", 0.4289, 0.5792, 0.0526], ["Ga", 0.0822, 0.4691, 0.322], ["O", 0.3249, 0.5541, 0.1685], ["Nd", 0.9047, 0.0106, 0.9585], ["O", 0.1728, 0.5911, 0.3593], ["O", 0.3663, 0.3929, 0.4227], ["O", 0.5254, 0.9941, 0.7331], ["Ga", 0.0503, 0.8049, 0.1364], ["O", 0.4108, 0.2116, 0.8496], ["Ga", 0.6587, 0.1975, 0.4249], ["Ga", 0.7749, 0.9919, 0.4948], ["O", 0.9556, 0.6876, 0.0866], ["Ga", 0.2633, 0.0328, 0.2893], ["O", 0.1295, 0.6091, 0.8226], ["Ga", 0.6652, 0.7757, 0.5823], ["O", 0.0045, 0.7532, 0.2954], ["O", 0.9333, 0.5563, 0.4775], ["O", 0.3788, 0.688, 0.9518], ["O", 0.7931, 0.5182, 0.0174], ["Ga", 0.697, 0.2206, 0.8878], ["O", 0.8377, 0.6599, 0.7042], ["O", 0.5205, 0.8092, 0.5273], ["Ga", 0.6839, 0.0513, 0.0923], ["O", 0.5061, 0.1853, 0.366], ["O", 0.6281, 0.2438, 0.7431], ["O", 0.382, 0.7811, 0.7477], ["O", 0.9518, 0.4863, 0.2403], ["Nd", 0.7095, 0.7377, 0.0619], ["O", 0.0042, 0.1375, 0.3629], ["O", 0.0373, 0.3457, 0.4188], ["Ga", 0.3343, 0.3468, 0.8819], ["O", 0.209, 0.768, 0.1419], ["O", 0.6518, 0.3256, 0.9946], ["Ga", 0.9193, 0.6387, 0.2325], ["O", 0.2495, 0.179, 0.3425], ["O", 0.7641, 0.628, 0.2493], ["O", 0.3451, 0.9594, 0.5554], ["Ga", 0.4526, 0.6792, 0.4605], ["O", 0.3977, 0.4362, 0.9926], ["Nd", 0.4182, 0.14, 0.0402], ["Ga", 0.9941, 0.4364, 0.5609], ["O", 0.5679, 0.8313, 0.93]]}, "structure_after_r2scan": {"lattice_angstrom": [[11.541, -0.03, 0.133], [-0.03, 11.623, -0.113], [0.133, -0.113, 11.759]], "sites_fractional": [["O", 0.274, 0.9096, 0.9377], ["Ga", 0.7096, 0.3534, 0.6552], ["O", 0.1266, 0.5324, 0.5936], ["O", 0.4036, 0.306, 0.1815], ["Ga", 0.7309, 0.5754, 0.7642], ["O", 0.6431, 0.5048, 0.641], ["Nd", 0.9668, 0.5659, 0.9707], ["Nd", 0.1726, 0.7881, 0.7919], ["Ga", 0.6286, 0.4681, 0.9863], ["O", 0.558, 0.5872, 0.3852], ["O", 0.7962, 0.1554, 0.5098], ["Ga", 0.4621, 0.8718, 0.6555], ["O", 0.6058, 0.5905, 0.8695], ["Ga", 0.0115, 0.99, 0.3223], ["O", 0.6045, 0.7895, 0.7329], ["Nd", 0.7378, 0.4964, 0.4427], ["Ga", 0.2855, 0.4036, 0.149], ["Ga", 0.1553, 0.482, 0.74], ["O", 0.2354, 0.3371, 0.0087], ["Ga", 0.6314, 0.9307, 0.8405], ["O", 0.8506, 0.368, 0.5596], ["O", 0.3893, 0.7967, 0.1689], ["O", 0.1733, 0.7763, 0.5499], ["O", 0.0019, 0.8156, 0.7045], ["O", 0.7487, 0.711, 0.4491], ["Ga", 0.2683, 0.8727, 0.4618], ["O", 0.8502, 0.1911, 0.844], ["O", 0.2946, 0.4092, 0.7517], ["Ga", 0.4944, 0.8996, 0.2311], ["O", 0.7977, 0.1455, 0.0888], ["O", 0.5434, 0.0287, 0.1524], ["Ga", 0.1077, 0.2481, 0.298], ["O", 0.623, 0.0382, 0.4572], ["O", 0.7743, 0.2994, 0.3335], ["O", 0.0967, 0.1184, 0.9521], ["O", 0.6238, 0.813, 0.2334], ["O", 0.03, 0.3807, 0.7112], ["Ga", 0.2202, 0.6271, 0.5056], ["Ga", 0.2676, 0.6873, 0.2479], ["O", 0.987, 0.3607, 0.9552], ["O", 0.1681, 0.9473, 0.363], ["Ga", 0.8587, 0.7919, 0.764], ["Ga", 0.8958, 0.2501, 0.4322], ["O", 0.341, 0.7457, 0.383], ["Ga", 0.9197, 0.3292, 0.8147], ["Ga", 0.657, 0.6969, 0.3221], ["Nd", 0.8332, 0.3331, 0.1368], ["O", 0.6288, 0.0742, 0.9363], ["O", 0.6242, 0.3305, 0.5183], ["O", 0.7822, 0.9102, 0.0715], ["O", 0.1779, 0.3879, 0.2599], ["Ga", 0.497, 0.7219, 0.8437], ["O", 0.5756, 0.5781, 0.0976], ["O", 0.3619, 0.5932, 0.5657], ["Ga", 0.3822, 0.2809, 0.3363], ["Ga", 0.092, 0.2605, 0.0197], ["O", 0.4352, 0.184, 0.5915], ["O", 0.8332, 0.6709, 0.8694], ["O", 0.0436, 0.9745, 0.1672], ["O", 0.4002, 0.9754, 0.3408], ["Ga", 0.3131, 0.8003, 0.0359], ["Ga", 0.1635, 0.9959, 0.0233], ["O", 0.2804, 0.0567, 0.1208], ["Ga", 0.4615, 0.0667, 0.4738], ["Ga", 0.4901, 0.1523, 0.7303], ["O", 0.7911, 0.4207, 0.7851], ["O", 0.7856, 0.8888, 0.6018], ["O", 0.0246, 0.2505, 0.1603], ["O", 0.0526, 0.8758, 0.9711], ["Nd", 0.4407, 0.4025, 0.5918], ["O", 0.7915, 0.9179, 0.8337], ["Nd", 0.9495, 0.7659, 0.5054], ["O", 0.8964, 0.9363, 0.4125], ["Ga", 0.4302, 0.576, 0.0489], ["Ga", 0.0659, 0.4894, 0.3269], ["O", 0.3202, 0.5572, 0.1609], ["Nd", 0.9069, 0.0224, 0.9585], ["O", 0.1735, 0.6048, 0.3564], ["O", 0.3593, 0.3969, 0.432], ["O", 0.5289, 0.999, 0.7357], ["Ga", 0.0321, 0.8167, 0.1321], ["O", 0.4078, 0.2076, 0.8597], ["Ga", 0.6551, 0.2039, 0.4259], ["Ga", 0.7745, 0.9996, 0.4982], ["O", 0.9152, 0.7116, 0.0928], ["Ga", 0.2694, 0.0359, 0.274], ["O", 0.1221, 0.6003, 0.8387], ["Ga", 0.6833, 0.766, 0.5885], ["O", 0.9939, 0.7637, 0.2925], ["O", 0.9469, 0.5567, 0.4451], ["O", 0.3727, 0.6779, 0.9485], ["O", 0.7855, 0.4953, 0.0229], ["Ga", 0.6964, 0.2132, 0.8865], ["O", 0.8041, 0.6749, 0.657], ["O", 0.5348, 0.7946, 0.5277], ["Ga", 0.6884, 0.0309, 0.0899], ["O", 0.5043, 0.1866, 0.3651], ["O", 0.626, 0.2461, 0.7476], ["O", 0.376, 0.7779, 0.7479], ["O", 0.9774, 0.504, 0.1979], ["Nd", 0.7115, 0.7242, 0.0416], ["O", 0.0023, 0.1444, 0.3633], ["O", 0.0319, 0.3517, 0.4208], ["Ga", 0.344, 0.3531, 0.8844], ["O", 0.1804, 0.7463, 0.126], ["O", 0.643, 0.3081, 0.0036], ["Ga", 0.9077, 0.6436, 0.2383], ["O", 0.2499, 0.181, 0.3349], ["O", 0.7597, 0.5933, 0.2547], ["O", 0.3645, 0.9564, 0.558], ["Ga", 0.4548, 0.671, 0.4672], ["O", 0.4463, 0.4355, 0.9697], ["Nd", 0.4491, 0.1649, 0.0491], ["Ga", 0.9948, 0.4438, 0.5581], ["O", 0.5647, 0.8302, 0.9464]]}, "run_times": ["r²SCAN and HSE06 on the channel in our DFT code, 2 runs (3 to 12 atoms): 24 to 45 s each on 16 vCPUs (AMD EPYC, Intel Xeon).", "melt, quench and vibrations of the glass with PET-MAD, 6 runs (115 atoms): 2,088 to 3,039 s each on 4 vCPUs (AMD EPYC).", "r²SCAN relaxation of the glass in our DFT code, 6 runs (115 atoms): 258 to 354 s each on 16 vCPUs (AMD EPYC, Intel Xeon).", "levels of the glass in our DFT code, once with HSE06 and twice with dielectric-dependent PBE0, 6 runs (115 atoms): 352 to 759 s each on 16 vCPUs (AMD EPYC, Intel Xeon).", "melt and quench of the film with PET-MAD, 16 runs (147 atoms): 2,520 to 6,154 s each on 4 vCPUs (AMD EPYC).", "relaxation of the sheet on the film with PET-MAD and D3, 16 runs (183 atoms): 361 to 1,221 s each on 4 vCPUs (AMD EPYC, Intel Xeon).", "r²SCAN+rVV10 relaxation of the stack in our DFT code, 16 runs (183 atoms): 110 to 322 s each on 16 vCPUs (AMD EPYC, Intel Xeon)."]}